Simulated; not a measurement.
{"formula": "Ti5Ta2Al2", "space_group": "C2/m", "property": "plasma frequency and Fermi velocity", "method": {"name": "r²SCAN", "program": "Our DFT code and BoltzTraP2 26.3.1", "known_error": "In our tests on 28 metals, its plasma frequencies missed the measured ones by 13% in the median and were mostly too high, most of all in the magnets Fe and FeSn, at 1.7 and 2.6 times the measured."}, "notes": ["BoltzTraP2 interpolated the bands from 1352 irreducible k-points. The sums over the Fermi surface are at 300 K, without spin–orbit coupling. The plasma frequency is Drude's, unscreened. All electrons are taken to have one mean free path λ, which isn't calculated. Correlations that make electrons heavier are left out.", "These are the figures of the magnetic order that is given, and can change much with that order.", "The remaining notes are on the crystal's structure and ground state.", "r²SCAN can give a metal moments that are too large, or that the real one lacks, and can choose the wrong order."], "caution": "The crystal's structure or ground state is in some doubt; see the notes after the results.", "structure": {"cell": {"a": 9.693, "b": 3.669, "c": 9.138, "beta": 109.37}, "sites": [["Ti", "2a", 0, 0, 0], ["Ti", "4i", 0.3308, 0, 0.442], ["Ti", "4i", 0.3361, 0, 0.7746], ["Ta", "4i", 0.3333, 0, 0.1144], ["Al", "4i", 0.0017, 0, 0.337]], "relaxed_in": "r²SCAN", "starting_structure": "a calculated one from the Alexandria database"}, "values": {"plasma_frequency_eV": 1.84, "rms_fermi_velocity_1e5_m_per_s": 1.7, "resistivity_times_mean_free_path_1e-16_ohm_m2": 27.4, "lowest_plasma_frequency_eV": 1.47, "highest_plasma_frequency_eV": 2.23, "resistivity_times_mean_free_path_along_best_axis_1e-16_ohm_m2": 19.5, "resistivity_times_mean_free_path_along_worst_axis_1e-16_ohm_m2": 40.7}, "ground_state": {"method": "r²SCAN", "program": "our DFT code", "energy_above_hull_meV_per_atom": 83, "magnetic_order": "antiferromagnetic", "kind_of_order_is_decided_in_this_method": false}, "repeats": [{"of": "a sum over the Fermi surface", "report": ["Fermi surface at 300 K, on the structure that our DFT code relaxed, by BoltzTraP2 on VASP's bands in r²SCAN without spin–orbit coupling.", "The plasma frequency is 2.24 eV along b, 1.76 at 3° from the normal to the bc plane and 1.49 at 3° from c, with a root mean square of 1.86. The root-mean-square velocity is 1.72 × 10⁵ m/s. On its own k-mesh and at 300 K, this sum has 0.76 states per eV and atom at the Fermi level.", "With one mean free path for all electrons, the resistivity times that path is 19.5 × 10⁻¹⁶ Ω m² along b, 29.5 normal to the bc plane and 40.1 along c, with a harmonic mean of 27.2.", "Each run chooses its own uniform k-mesh, which here has 12,000 points, so part of any difference from another run may be the mesh's.", "A check of the slopes at some points suggests that the interpolation makes the plasma frequency about 5% too low."], "run_times": {"this_calculation": ["BoltzTraP2, band interpolation and Boltzmann transport, 5 runs (18 atoms, 26 bands): from 5 s (88 irreducible k-points) to 83 s (3,086 irreducible k-points) on 4 vCPUs, summing to 2.0 min."]}}], "notes_on_the_results": {"notes": ["The plasma frequency is 2.23 eV along b, 1.73 at 3° from the normal to the bc plane and 1.47 at 3° from c, with a root mean square of 1.84. On their own k-mesh, these sums have 0.77 states per eV and atom at the Fermi level.", "The resistivity times λ is 19.5 × 10⁻¹⁶ Ω m² along b, 29.9 normal to the bc plane and 40.7 along c, with a harmonic mean of 27.4.", "The remaining notes are on the crystal's structure and ground state.", "The magnetic order is undecided, since the lowest states are too close to rank with confidence."]}, "run_times": {"this_property": ["Our DFT code, r²SCAN single point with band energies, 9 runs (18 atoms, 392 k-points, spin-polarised): from 58 s (bands at 88 k-points) to 3.4 min (bands at 320 k-points) on 16 vCPUs, summing to 15 min.", "BoltzTraP2, band interpolation and Boltzmann transport, 4 runs (18 atoms, 26 bands): from 5 s (88 irreducible k-points) to 13 s (1,352 irreducible k-points) on 4 vCPUs (Intel Xeon), summing to 30 s.", "Together these used 4.0 vCPU-hours."]}}